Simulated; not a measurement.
{"formula": "Ca2ScSbO6", "space_group": "C2/m", "property": "refractive index and optical absorption", "method": {"name": "r²SCAN by independent particles, moved to HSE06's gap, without excitons, local fields, phonons or spin–orbit coupling", "program": "dft", "known_error": "In our tests on 54 crystals with direct gaps over 1.2 eV, it missed the refractive index measured below the gap by 3% on average, while Abbe numbers were about a quarter too high, and absorption near the edge was often only half the measured."}, "notes": ["If p, d or f levels of Sb form a band edge, spin–orbit coupling mixes them, which can brighten a weak or forbidden transition, though not one that parity forbids, and can shrink the spread between polarisations.", "Coordinates of k are in the reciprocal axes of the conventional cell.", "The remaining notes are on the crystal's structure and ground state.", "The gap in r²SCAN is typically 20 to 30% too narrow, by our tests."], "caution": "The crystal's structure or ground state is in some doubt; see the notes after the results.", "values": {"refractive_index_at_long_wavelengths": 1.89, "electronic_permittivity": 3.59, "refractive_index_at_589_nm": 1.92, "refractive_index_at_589_nm_by_polarisation": {"along b": 1.91, "nearly perpendicular to the bc plane": 1.92, "at 3° from c": 1.93}, "birefringence_at_long_wavelengths": 0.02, "birefringence_at_589_nm": 0.021, "abbe_number": 46, "onset_of_direct_absorption_at_1_per_μm_eV": 6.32, "onset_above_band_gap_eV": 0.79, "onset_of_direct_absorption_at_10_per_μm_eV": 6.55, "direct_absorption_at_589_nm_per_μm": 0, "efficiency_of_an_ideal_solar_cell_0.5_μm_thick_by_direct_absorption_percent": 0.0}, "structure": {"cell": {"a": 9.606, "b": 5.604, "c": 5.577, "beta": 125.1}, "sites": [["Ca", "4i", 0.2486, 0, 0.7295], ["Sc", "2a", 0, 0, 0], ["Sb", "2d", 0, 0.5, 0.5], ["O", "4i", 0.2584, 0, 0.1559], ["O", "8j", 0.0569, 0.2547, 0.315]], "relaxed_in": "r²SCAN", "starting_structure": "a calculated one from the Alexandria database"}, "ground_state": {"method": "r²SCAN", "program": "dft", "energy_above_hull_meV_per_atom": 23, "magnetic_order": "none"}, "notes_on_the_results": {"notes": ["Every transition is moved up by 1.17 eV, which makes the least direct gap 5.53 eV, as in HSE06. That is also its band gap.", "The transition across r²SCAN's least direct gap, at the zone-boundary point k = (1, 0, 0), is forbidden or nearly so: its Kane energy 2|p|²/m is under 0.01 eV. The first transition at that point whose mean Kane energy is 1 eV or more lies 2.52 eV higher.", "Direct absorption that is under 1 per μm, but can still matter in a thick piece, begins at the least direct gap of 5.53 eV.", "Some polarisation reaches 1 per μm at 6.30 eV, and at 6.40 eV all of them do, a spread of 0.10 eV. The first polarisation lies along b and the last at 47° from c, 90° apart.", "Up to 13 eV, the mean ε₂, smoothed by 0.1 eV, has peaks of 5.0 at 7.3 eV and 6.6 at 10.2 eV.", "The onsets share the error of HSE06's gap. In our tests on crystals other than halides to which it gave 4 to 6 eV, HSE06 missed 14 measured band gaps by 0.4 eV on average, nearly always too narrow, and 28 edges of absorption by as much, either way.", "The remaining notes are on the crystal's structure and ground state.", "The crystal lies 23 meV per atom above another structure of this formula, one from the Materials Project in space group P2_1/c."]}, "run_times": {"this_property": ["HSE06 single point with band energies (10 atoms, 48 k-points, bands at 5 k-points): 14 s on 16 vCPUs (AMD EPYC).", "r²SCAN single point with independent-particle optics (10 atoms, 5×5×5 k-mesh, 85 bands, k·p interpolation between the k-points): 41 s on 4 vCPUs (AMD EPYC).", "r²SCAN single point with independent-particle optics (10 atoms, 5×5×5 k-mesh, 1 k-point for the optics, 33 empty bands): 11 s on 4 vCPUs (AMD EPYC).", "Together these used 7.2 vCPU-minutes."]}}